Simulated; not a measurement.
{"formula": "Ti4WIr", "space_group": "P-3m1", "property": "relaxed structure and formation energy", "method": {"name": "r²SCAN", "program": "dft", "known_error": "On alloys and other crystals with few anions or none in our tests, it missed measured formation enthalpies by 0.05 eV per atom and volumes by 1.5% on average. Its competing phases and elements may have used any of our builds. Put on one zero, their energies agreed within 0.13 meV per atom in nine of ten, but about one magnetic run in fifty ended in another state."}, "notes": ["A learned potential took the relaxation's first steps, and DFT finished it. No distortion of lower symmetry was looked for, except any that an order of spins or orbitals brings, so the crystal may be unstable against one.", "The values with spin–orbit coupling rest on a further run, with no atom moved. All the others leave it out.", "The hull is built from a list of measured and predicted phases of these elements, in the same method. Most of those were relaxed by a learned potential and then loosely by DFT, which in a few left the potential's cell as it was.", "In our tests the cohesive energies of 22 transition metals missed by 0.4 eV per atom on average, and a compound carries its elements' errors in proportion.", "The states at the Fermi level are averaged over about 0.1 eV.", "A label such as Ti1 counts that element's sites, in the structure's order.", "The formation energy is relative to ω-Ti (lower in r²SCAN than its usual form), bcc W and fcc Ir.", "Our list of phases has no other structure of this formula, so none was compared."], "structure": {"cell": {"a": 4.349, "c": 5.76}, "sites": [["Ti", "2d", "1/3", "2/3", 0.1509], ["Ti", "2d", "1/3", "2/3", 0.6537], ["W", "1a", 0, 0, 0], ["Ir", "1b", 0, 0, 0.5]], "relaxed_in": "r²SCAN", "before_relaxation": {"source": "a calculated one from the Alexandria database", "space_group": "P-3m1", "cell": {"a": 4.374, "c": 5.749}, "sites": [["Ti", "2d", "1/3", "2/3", 0.1518], ["Ti", "2d", "1/3", "2/3", 0.6539], ["W", "1a", 0, 0, 0], ["Ir", "1b", 0, 0, 0.5]]}}, "values": {"formation_energy_eV_per_atom": -0.372, "energy_above_hull_meV_per_atom": 56, "cohesive_energy_eV_per_atom": 6.01, "band_gap_eV": 0.0, "states_at_fermi_level_per_eV_per_atom": 1.09, "unenhanced_sommerfeld_coefficient_mJ_per_K2_per_mol_of_atoms": 2.57, "density_g_per_cm3": 9.99, "volume_Å3_per_atom": 15.72, "magnetic_order": "none", "formation_energy_with_spin_orbit_eV_per_atom": -0.367, "band_gap_with_spin_orbit_eV": 0.0, "states_at_fermi_level_with_spin_orbit_per_eV_per_atom": 1.11, "dimensions_of_bonding": 3, "is_polar": false, "nearest_neighbours_Å": {"Ti–Ir": 2.66, "Ti–W": 2.66}, "neighbours": {"Ti1": "3 W at 2.66 Å, 8 Ti at 2.75 to 3.05 Å and 3 Ir at 3.22 Å", "Ti2": "3 Ir at 2.66 Å, 8 Ti at 2.75 to 3.07 Å and 3 W at 3.21 Å", "W": "12 Ti (6 at 2.66 and 6 at 3.21 Å) and 2 Ir at 2.88 Å", "Ir": "12 Ti (6 at 2.66 and 6 at 3.22 Å) and 2 W at 2.88 Å"}, "lowest_mixture_of_other_formulas": [{"formula": "Ti3Ir", "space_group": "Pm-3n", "share_of_atoms": 0.667, "formation_energy_eV_per_atom": -0.614, "structure_is_from": "the Materials Project"}, {"formula": "TiW4", "space_group": "R-3m", "share_of_atoms": 0.208, "formation_energy_eV_per_atom": -0.085, "structure_is_from": "our own calculations"}, {"formula": "Ti", "share_of_atoms": 0.125}], "energy_above_that_mixture_meV_per_atom": 56}, "notes_on_the_results": {"notes": ["No lower state came from starting with parallel or opposed spins. The first, coarse run had moments, which died in the relaxation."]}, "run_times": {"relaxation_and_ground_state": ["The learned potential PET-MAD, first guess at the structure, which DFT may not use (6 atoms): 15 s on 4 vCPUs (AMD EPYC).", "r²SCAN single point, 19 runs: from 7 s (6 atoms, 384 k-points, light settings) to 23 s (12 atoms, 192 k-points, spin-polarised, light settings) on 4 vCPUs (AMD EPYC), summing to 3.6 min.", "r²SCAN relaxation, 2 runs (6 atoms, 525 k-points, spin-polarised): 11 s (5 steps) and 13 s (6 steps) on 16 vCPUs (AMD EPYC).", "r²SCAN single point with band energies (6 atoms, 486 k-points, bands at 231 k-points): 11 s on 4 vCPUs (AMD EPYC).", "r²SCAN single point with density of states (6 atoms, 240 k-points, 1,920-point k-mesh for the density of states): 10 s on 4 vCPUs (AMD EPYC).", "r²SCAN+SOC single point with density of states (6 atoms, 240 k-points, 1,920-point k-mesh for the density of states): 11 s on 16 vCPUs (AMD EPYC).", "Together these used 26 vCPU-minutes."]}}